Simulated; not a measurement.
{"formula": "La2HfO5", "space_group": "Pnma", "property": "orbital make-up of the electronic states", "method": {"name": "r²SCAN, with Löwdin's projections of the states", "program": "our DFT code", "known_error": "In our tests on 61 crystals, our DFT code and VASP agreed within 0.05 eV on a centre and 1 point on a share nine times in ten, but another choice of orbitals often changes a share by 10 to 60% of itself, and typically moves a centre by 0.1 eV, or by 0.3 for an early metal's d and 0.7 for a metal's p."}, "notes": ["Our DFT code projects the states on free atoms' orbitals, made orthogonal by Löwdin's method, and our own script averages over energy, so counts and shares are approximate.", "A shell's centre is the mean energy of the middle 80% of its filled states, over all its element's atoms, and its marks are the means around their 10% and 90% points. Its count includes its share of the bonds, so a formally empty shell has one too.", "What a shell has below the lowest energy that is counted, as in the 2s bands of N, O and F, is left out, so its count can be short.", "Energies are from the valence-band top, and states are counted down to −12 eV. A shell may have gaps between its marks, so its centre is a mean and needn't be a level. Weight in a distant band can pull a mark far out, and the centre too.", "The shares of the highest filled and the lowest empty state are means over any states that are degenerate with them. Those within 0.3 eV can differ, since a flatter band nearby can outweigh that state.", "The rest of the states lies in shells that aren't named, such as most elements' outer s, or in no orbital, as between the atoms. At the lowest empty state it is so large that the named shells are a poor description. Most metals' empty p shells aren't projected on, so their neighbours' counts and shares take in part of that weight.", "The d shell of La is wide enough to take in part of the neighbours' states, so its weight in the filled states can be too high.", "The f shell of La is empty in the free atom, so its count is mixed in from other states, and its weight in the filled states depends much on the projection.", "r²SCAN puts the empty f levels of La too low, so their share of the lowest empty states can be too high.", "These states are calculated without spin–orbit coupling, which would split Hf 5d.", "The remaining notes are on the crystal's structure and ground state.", "The gap in r²SCAN is typically 20 to 30% too narrow, by our tests."], "caution": "The crystal's structure or ground state is in some doubt; see the notes after the results.", "values": {"filled_shells": {"La 5d": {"electrons_per_atom": 1.1, "centre_eV": -1.95, "lower_mark_eV": -2.9, "upper_mark_eV": -0.7}, "La 4f": {"electrons_per_atom": 0.2, "centre_eV": -0.93, "lower_mark_eV": -2.2, "upper_mark_eV": -0.2}, "Hf 5d": {"electrons_per_atom": 1.7, "centre_eV": -2.62, "lower_mark_eV": -3.7, "upper_mark_eV": -1.3}, "O 2p": {"electrons_per_atom": 4.8, "centre_eV": -1.51, "lower_mark_eV": -3.0, "upper_mark_eV": -0.3}}, "shares_within_0.3_eV_of_the_valence_band_top_percent": {"O 2p": 90, "La 4f": 3, "La 5d": 2, "the rest": 4}, "shares_within_0.3_eV_of_the_conduction_band_bottom_percent": {"La 5d": 59, "O 2p": 12, "Hf 5d": 9, "La 4f": 8, "the rest": 12}, "shares_of_the_highest_filled_state_percent": {"O 2p": 87, "La 4f": 6, "La 5d": 1, "the rest": 6}, "shares_of_the_lowest_empty_state_percent": {"La 5d": 46, "O 2p": 9, "Hf 5d": 2, "La 4f": 1, "the rest": 42}}, "structure": {"cell": {"a": 7.744, "b": 3.899, "c": 16.476}, "sites": [["La", "4c", 0.1156, 0.25, 0.083], ["La", "4c", 0.1339, 0.25, 0.7433], ["Hf", "4c", 0.1211, 0.25, 0.4291], ["O", "4c", 0.2834, 0.25, 0.3322], ["O", "4c", 0.3486, 0.25, 0.498], ["O", "4c", 0.3942, 0.25, 0.6733], ["O", "4c", 0.4097, 0.25, 0.9657], ["O", "4c", 0.4112, 0.25, 0.151]], "relaxed_in": "r²SCAN", "starting_structure": "a calculated one from the Alexandria database"}, "ground_state": {"method": "r²SCAN", "program": "our DFT code", "energy_above_hull_meV_per_atom": 27, "magnetic_order": "none"}, "notes_on_the_results": {"notes": ["The remaining notes are on the crystal's structure and ground state.", "Learned potentials relaxed some other structures of this formula and put them higher, and DFT didn't calculate them, so one may still be lower."]}, "run_times": {"this_property": ["Our DFT code, r²SCAN single point with density of states (32 atoms, 84 k-points, 392-point k-mesh for the density of states): 1.7 min on 16 vCPUs (AMD EPYC)."]}}